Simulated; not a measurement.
{"formula": "Y6Co2Te", "space_group": "Immm", "property": "relaxed structure and formation energy", "method": {"name": "r²SCAN", "program": "dft", "known_error": "On magnetic metals in our tests, it missed measured formation enthalpies by 0.08 eV per atom and volumes by 2% on average. Its competing phases and elements may have used any of our builds. Put on one zero, their energies agreed within 0.13 meV per atom in nine of ten, but about one magnetic run in fifty ended in another state."}, "notes": ["A learned potential took the relaxation's first steps, and DFT finished it. No distortion of lower symmetry was looked for, except any that an order of spins or orbitals brings, so the crystal may be unstable against one.", "The values with spin–orbit coupling rest on a further run, with no atom moved and the spins started along c. All the others leave it out.", "The hull is built from a list of measured and predicted phases of these elements, in the same method. Most of those were relaxed by a learned potential and then loosely by DFT, which in a few left the potential's cell as it was.", "In our tests the cohesive energies of 22 transition metals missed by 0.4 eV per atom on average, and a compound carries its elements' errors in proportion.", "The states at the Fermi level are averaged over about 0.1 eV.", "A label such as Y1 counts that element's sites, in the structure's order.", "The formation energy is relative to hcp Y (ferromagnetic in r²SCAN, unlike the real metal; the moments lower that metal by about 40 meV per Y atom), ferromagnetic fcc Co (lower in r²SCAN than its usual form) and trigonal Te.", "Our list of phases has no other structure of this formula, so none was compared.", "r²SCAN can give a metal moments that are too large, or that the real one lacks, and can choose the wrong order."], "structure": {"cell": {"a": 9.448, "b": 9.712, "c": 10.186}, "sites": [["Y", "8l", 0, 0.2975, 0.2326], ["Y", "8m", 0.1783, 0, 0.1732], ["Y", "8n", 0.2855, 0.3192, 0], ["Co", "4g", 0, 0.1619, 0], ["Co", "4i", 0, 0, 0.391], ["Te", "2b", 0, 0.5, 0.5], ["Te", "2d", 0.5, 0, 0.5]], "relaxed_in": "r²SCAN", "before_relaxation": {"source": "a calculated one from the Alexandria database", "space_group": "Immm", "cell": {"a": 9.438, "b": 9.703, "c": 10.109}, "sites": [["Y", "8l", 0, 0.2948, 0.2341], ["Y", "8m", 0.1807, 0, 0.1744], ["Y", "8n", 0.2844, 0.3175, 0], ["Co", "4g", 0, 0.16, 0], ["Co", "4i", 0, 0, 0.3886], ["Te", "2b", 0, 0.5, 0.5], ["Te", "2d", 0.5, 0, 0.5]]}}, "values": {"formation_energy_eV_per_atom": -0.318, "energy_above_hull_meV_per_atom": 98, "cohesive_energy_eV_per_atom": 4.37, "band_gap_eV": 0.0, "states_at_fermi_level_per_eV_per_atom": 0.55, "unenhanced_sommerfeld_coefficient_mJ_per_K2_per_mol_of_atoms": 1.29, "density_g_per_cm3": 5.54, "volume_Å3_per_atom": 25.96, "magnetic_order": "ferrimagnetic", "kind_of_order_is_decided_in_this_method": true, "net_moment_μB_per_formula_unit": 0.0, "formation_energy_with_spin_orbit_eV_per_atom": -0.316, "band_gap_with_spin_orbit_eV": 0.0, "states_at_fermi_level_with_spin_orbit_per_eV_per_atom": 0.56, "dimensions_of_bonding": 3, "is_polar": false, "nearest_neighbours_Å": {"Co–Co": 2.22, "Y–Co": 2.71, "Y–Te": 3.08}, "neighbours": {"Y1": "2 Co at 2.71 and 3.31 Å, 2 Te at 3.08 and 3.36 Å and 6 Y (2 at 3.40, 2 at 3.58 and 2 at 3.60 Å)", "Y2": "3 Co (1 at 2.79 and 2 at 2.90 Å), 10 Y at 3.37 to 3.78 Å and 1 Te at 3.51 Å", "Y3": "3 Co (2 at 2.90 and 1 at 3.10 Å), 2 Te at 3.22 and 3.70 Å and 9 Y at 3.51 to 3.78 Å", "Co1": "8 Y (2 at 2.71, 4 at 2.90 and 2 at 3.10 Å), 1 Co at 3.14 Å and 1 Te at 3.28 Å", "Co2": "1 Co at 2.22 Å and 8 Y (2 at 2.79, 4 at 2.90 and 2 at 3.31 Å)", "Te1": "12 Y (4 at 3.36, 4 at 3.51 and 4 at 3.70 Å) [TeY₁₂ icosahedron]", "Te2": "8 Y (4 at 3.08 and 4 at 3.22 Å) and 2 Co at 3.28 Å [TeY₈ cube]"}, "lowest_mixture_of_other_formulas": [{"formula": "Y5Co2Te2", "space_group": "Cmcm", "share_of_atoms": 0.5, "formation_energy_eV_per_atom": -0.779, "structure_is_from": "the Materials Project"}, {"formula": "Y", "share_of_atoms": 0.278}, {"formula": "YCo", "space_group": "R-3m", "share_of_atoms": 0.222, "formation_energy_eV_per_atom": -0.116, "structure_is_from": "the Materials Project"}], "energy_above_that_mixture_meV_per_atom": 98}, "run_times": {"relaxation_and_ground_state": ["The learned potential PET-OMat, first guess at the structure, which DFT may not use (18 atoms): 7 s on 4 vCPUs (Intel Xeon).", "r²SCAN single point, 2 runs (18 atoms): 35 s (96 k-points, light settings) and 52 s (3×3×3 k-mesh, spin-polarised) on 4 vCPUs (Intel Xeon).", "r²SCAN single point, 23 runs (spin-polarised): from 11 s (18 atoms, 128 k-points, light settings) to 3.7 min (36 atoms, 64 k-points, light settings) on 16 vCPUs, summing to 31 min.", "r²SCAN relaxation, 3 runs (spin-polarised): from 23 s (18 atoms, 96 k-points, 5 steps) to 2.1 min (36 atoms, 48 k-points, 6 steps) on 16 vCPUs, summing to 3.8 min.", "r²SCAN single point with band energies (18 atoms, 192 k-points, bands at 107 k-points, spin-polarised): 1.9 min on 16 vCPUs (Intel Xeon).", "r²SCAN single point with density of states (18 atoms, 45 k-points, 360-point k-mesh for the density of states, spin-polarised): 18 s on 16 vCPUs (AMD EPYC).", "r²SCAN+SOC single point with density of states (18 atoms, 45 k-points, 360-point k-mesh for the density of states): 3.5 min on 16 vCPUs (Intel Xeon).", "Together these used 11 vCPU-hours."]}}